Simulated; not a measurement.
{"material": "Fm-3m Ni(100) on Pnma NiGe(001)", "family": "joints between two conductors", "design": {"substrate": "NiGe", "film": "Ni", "fit": 1}, "method": "One abrupt interface between two stoichiometric slabs in vacuum, at 0 K, with the film strained to the substrate. Indices are on the axes of each space group's standard setting. Each crystal was relaxed beforehand in r²SCAN+rVV10 in VASP. The learned potential PET-MAD ranked its faces and endings, and with D3 chose the arrangement, and but for magnetic metals and some other magnets set the film's thinning and inner displacements and each slab's far face, which DFT holds as they are. r²SCAN+rVV10 in our DFT code (PAW, 480 eV, dipole correction) relaxed up to 6 Å on each side of the interface, and the same atoms of each slab alone, for up to three pairs of endings. The values are those of the pair with the highest work of separation less the cost of its two cuts, which is the potential's less what the bare slabs gain in DFT.", "check_against_measurements": {"summary": "The works were compared with published values for 30 pairs. The 6 pairs of solid elements, whose values rest on estimated surface energies, were 0.27 J/m² off (root mean square), but the 24 of a metal on a carbide, nitride or boride, mostly measured as liquid drops and then raised by 28% (the median by which the solid metals' calculated surface energies exceed their liquids' measured surface tensions), were 1.3 J/m² too high on average, and their differences hardly beat predicting none (1.15 against 1.26 J/m²). The work functions of 41 faces, nearly all of elements, were 0.31 eV off, and 0.11 eV too low on average. Works between other compounds, and the distance, are unchecked. About a fifth of the library was added after this comparison: most of its magnets, ordered alloys and semimetals, every crystal of over 24 atoms, and those with Pr, Nd or a noble gas.", "properties": {"work of separation": {"bar": "missed, with an error in a change of 1.18 J/m², against a bar of 0.45 and 1.44 for predicting no change", "least_change_taken_as_resolved": "1.45 J/m²"}, "contact potential": {"bar": "missed, with an error in a change of 0.41 eV, against a bar of 0.30 and 0.82 for predicting no change", "least_change_taken_as_resolved": "0.45 eV"}}}, "warnings": ["Nothing tests how far the two crystals would react in time, or whether this interface could be grown. Other faces, endings or oxygen contents can give very different values."], "caution": "Some of these results are doubtful; see the notes after them.", "substrate": {"formula": "NiGe", "space_group": "Pnma", "lattice_lengths_A": [5.315, 3.426, 5.777], "face": "(001)", "cells_in_the_ending": 1, "outer_planes_before_relaxing": "Ge, Ni at 0.6 Å, Ni at 1.3 Å, Ge at 1.9 Å", "on_the_relaxed_bare_face": "each element's outermost atom lies at a depth of 0.0 Å for Ge and 0.7 Å for Ni", "bare_work_function_eV": 4.58}, "film": {"formula": "Ni", "space_group": "Fm-3m", "lattice_lengths_A": [3.469, 3.469, 3.469], "face": "(100)", "cells_in_the_ending": 1, "outer_planes_before_relaxing": "Ni, Ni at 1.7 Å", "note": "The lattice lengths are the unstrained crystal's, and the bare levels the strained film's.", "bare_work_function_eV": 5.06}, "fit": "6 cells of Ni(100) on 2 of NiGe(001), with [001] along [010], in 36.4 Å² and 74 atoms; the film is strained by +2.1% and −1.2% in the plane and −0.5% along its normal", "values": {"work_of_separation_J_per_m2": 3.77, "shortest_distance_across_A": 2.27, "contact_potential_eV": 0.47}, "standard_errors": {}, "definitions": {"work_of_separation_J_per_m2": "The energy to part the interface into two relaxed slabs, with the film still strained.", "shortest_distance_across_A": "The shortest distance between an atom of the substrate and one of the film.", "contact_potential_eV": "The film's work function less the substrate's, on the bare faces that join."}, "search": ["the learned potential PET-MAD, with D3's dispersion, relaxed 32 placings, and has a work of separation of 4.20 J/m² for this one", "NiGe ends, before relaxing and in one cell of its face, in Ge, Ni at 0.6 Å, Ni at 1.3 Å, Ge at 1.9 Å", "in the search, ferromagnetic Ni kept its bulk's structure throughout"], "other_endings": [], "bonding": "shortest distance across 2.27 Å (Ni–Ge, the film's atom first); contacts within 1.17 times their covalent radii and 0.7 Å of both atoms' shortest: Ni–Ge 33.0 per nm² at 2.27–2.58 Å, Ni–Ni 30.2 per nm² at 2.42–2.84 Å", "structure": {"cell_A": [[3.426, 0.0, 0.0], [0.0, 10.63, 0.0], [0.0, 0.0, 35.84]], "symbols": "Ge Ni Ni Ge Ge Ni Ni Ge Ge Ni Ni Ge Ge Ni Ni Ge Ge Ni Ni Ge Ge Ni Ni Ge Ge Ni Ni Ge Ge Ni Ni Ge Ni Ni Ni Ni Ni Ni Ni Ni Ni Ni Ni Ni Ni Ni Ni Ni Ni Ni Ni Ni Ni Ni Ni Ni Ni Ni Ni Ni Ni Ni Ni Ni Ni Ni Ni Ni Ni Ni Ni Ni Ni Ni", "substrate_atoms": 32, "positions_from_the_learned_potential_A": [[0.86, 1.62, 6.83], [2.57, 0.12, 7.38], [2.57, 2.71, 7.96], [0.86, 4.29, 8.48], [2.57, 1.05, 9.59], [0.86, 2.65, 10.16], [0.86, 5.28, 10.81], [2.57, 3.68, 11.44], [0.86, 1.64, 12.5], [2.57, 0.05, 12.97], [2.58, 2.53, 13.9], [0.87, 4.12, 14.33], [2.57, 1.12, 16.93], [0.87, 2.85, 16.34], [0.87, 6.03, 16.78], [2.58, 4.42, 17.05], [0.86, 6.93, 6.83], [2.57, 5.44, 7.38], [2.57, 8.03, 7.96], [0.86, 9.6, 8.48], [2.57, 6.37, 9.59], [0.86, 7.96, 10.16], [0.86, 10.6, 10.81], [2.57, 8.99, 11.44], [0.86, 6.97, 12.45], [2.58, 5.28, 13.07], [2.57, 8.13, 13.61], [0.86, 10.0, 14.41], [2.58, 6.37, 15.13], [0.85, 8.02, 15.49], [0.87, 10.13, 16.77], [2.57, 8.23, 17.07], [2.58, 6.34, 29.01], [0.87, 6.34, 27.28], [2.58, 6.34, 25.56], [0.87, 6.34, 23.83], [2.58, 6.34, 22.1], [0.87, 6.34, 20.38], [2.58, 6.34, 18.65], [2.58, 9.88, 29.01], [0.87, 9.88, 27.28], [2.58, 9.88, 25.56], [0.87, 9.88, 23.83], [2.58, 9.88, 22.1], [0.87, 9.88, 20.38], [2.58, 9.88, 18.65], [0.87, 8.11, 29.01], [2.58, 8.11, 27.28], [0.87, 8.11, 25.56], [2.58, 8.11, 23.83], [0.87, 8.11, 22.1], [2.58, 8.11, 20.38], [0.87, 8.11, 18.65], [2.58, 2.79, 29.01], [0.87, 2.79, 27.28], [2.58, 2.79, 25.56], [0.87, 2.79, 23.83], [2.58, 2.79, 22.1], [0.87, 2.79, 20.38], [2.58, 2.79, 18.65], [0.87, 1.02, 29.01], [2.58, 1.02, 27.28], [0.87, 1.02, 25.56], [2.58, 1.02, 23.83], [0.87, 1.02, 22.1], [2.58, 1.02, 20.38], [0.87, 1.02, 18.65], [0.87, 4.57, 29.01], [2.58, 4.57, 27.28], [0.87, 4.57, 25.56], [2.58, 4.57, 23.83], [0.87, 4.57, 22.1], [2.58, 4.57, 20.38], [0.87, 4.57, 18.65]], "relaxed_positions_A": [[0.86, 1.62, 6.83], [2.57, 0.12, 7.38], [2.57, 2.71, 7.96], [0.86, 4.29, 8.48], [2.57, 1.05, 9.59], [0.86, 2.65, 10.16], [0.86, 5.28, 10.81], [2.57, 3.68, 11.44], [0.86, 1.63, 12.48], [2.57, 0.06, 12.99], [2.57, 2.62, 13.79], [0.86, 4.18, 14.43], [2.57, 1.14, 16.84], [0.86, 2.87, 16.45], [0.86, 5.87, 16.69], [2.57, 4.39, 17.14], [0.86, 6.93, 6.83], [2.57, 5.44, 7.38], [2.57, 8.03, 7.96], [0.86, 9.6, 8.48], [2.57, 6.37, 9.59], [0.86, 7.96, 10.16], [0.86, 10.6, 10.81], [2.57, 8.99, 11.44], [0.86, 6.98, 12.45], [2.57, 5.28, 13.06], [2.57, 8.14, 13.62], [0.86, 9.99, 14.43], [2.57, 6.39, 15.12], [0.86, 8.01, 15.55], [0.86, 10.15, 16.82], [2.57, 8.34, 17.07], [2.58, 6.35, 29.04], [0.86, 6.35, 27.31], [2.58, 6.35, 25.58], [0.86, 6.35, 23.86], [2.58, 6.36, 22.12], [0.86, 6.36, 20.38], [2.58, 6.35, 18.62], [2.58, 9.9, 29.04], [0.86, 9.9, 27.31], [2.58, 9.9, 25.58], [0.86, 9.9, 23.86], [2.58, 9.89, 22.13], [0.86, 9.91, 20.4], [2.58, 9.99, 18.71], [0.86, 8.13, 29.04], [2.58, 8.13, 27.31], [0.86, 8.13, 25.58], [2.58, 8.13, 23.86], [0.86, 8.13, 22.11], [2.58, 8.13, 20.4], [0.86, 8.12, 18.64], [2.58, 2.81, 29.04], [0.86, 2.81, 27.31], [2.58, 2.81, 25.58], [0.86, 2.81, 23.86], [2.58, 2.81, 22.14], [0.86, 2.79, 20.44], [2.58, 2.74, 18.71], [0.86, 1.04, 29.04], [2.58, 1.04, 27.31], [0.86, 1.04, 25.58], [2.58, 1.04, 23.86], [0.86, 1.03, 22.15], [2.58, 1.04, 20.46], [0.86, 1.09, 18.67], [0.86, 4.58, 29.04], [2.58, 4.58, 27.31], [0.86, 4.58, 25.58], [2.58, 4.58, 23.86], [0.86, 4.59, 22.14], [2.58, 4.58, 20.45], [0.86, 4.52, 18.76]], "largest_force_eV_per_A": 0.058}, "notes_on_the_results": {"warnings": ["The joined cell has rearranged, moving an atom of Ge in NiGe by 1.5 Å, and another search could end elsewhere."]}, "run_times": ["structure search with the learned potential PET-MAD and D3 (74 atoms): 125 s on 16 vCPUs (AMD EPYC).", "r²SCAN+rVV10 relaxation of a slab in our DFT code, 3 runs (32 to 74 atoms): 44 to 856 s each on 16 vCPUs (AMD EPYC, Intel Xeon).", "r²SCAN+rVV10 single point of a slab in our DFT code (74 atoms): 17,253 s on 16 vCPUs (Intel Xeon).", "r²SCAN+rVV10 single point of a slab in our DFT code, 2 runs (32 to 42 atoms): 36 to 57 s each on 16 vCPUs (AMD EPYC, Intel Xeon)."]}